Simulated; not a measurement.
{"formula": "HgGaSbTe", "space_group": "R3m", "property": "Bader charges", "method": {"name": "r²SCAN+rVV10, with Bader's analysis of the density", "program": "our DFT code", "known_error": "In our tests on over 100 crystals, our DFT code's and VASP's mean charges of an element differed by 0.01 e in the median, and by about 0.3 e at most, in perchlorates, where our DFT code's match a calculation with all the electrons."}, "notes": ["A Bader charge is not an oxidation state: in a salt it's usually smaller, and in an alloy it also counts how the atoms share the space.", "Our own script averages the atoms' charges, and gives any maximum of the density on a bond between two like atoms of a non-metal or metalloid to those atoms.", "Electrons between the atoms, as in an electride, count as an atom's unless the density has a maximum there.", "The values leave out spin–orbit coupling."], "caution": "The crystal's structure or ground state is in some doubt; see the notes after the results.", "structure": {"cell": {"a": 4.422, "c": 22.21}, "sites": [["Hg", "3a", 0, 0, 0], ["Ga", "3a", 0, 0, 0.4921], ["Sb", "3a", 0, 0, 0.1227], ["Te", "3a", 0, 0, 0.611]], "relaxed_in": "r²SCAN+rVV10", "starting_structure": "a calculated one, made by putting other elements into a structure from the Materials Project or the Crystallography Open Database and relaxing it with the learned potential PET-OMat"}, "values": {"mean_charges_e": {"Hg": 0.06, "Ga": 0.46, "Sb": -0.2, "Te": -0.32}, "mean_basin_volumes_Å3": {"Hg": 29.7, "Ga": 20.8, "Sb": 36.9, "Te": 37.9}}, "ground_state": {"method": "r²SCAN+rVV10", "program": "our DFT code", "energy_above_hull_meV_per_atom": 29, "magnetic_order": "none"}, "notes_on_the_results": {"notes": ["The remaining notes are on the crystal's structure and ground state.", "The ground state's bands, in r²SCAN+rVV10, touch or overlap only slightly, and that functional can close a real gap."]}, "run_times": {"this_property": ["Our DFT code, r²SCAN+rVV10 single point with Bader charges (4 atoms, 1,728 k-points): 20 s on 4 vCPUs (AMD EPYC)."]}}